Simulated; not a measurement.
{"formula": "RbGa3", "space_group": "I-4m2", "property": "lattice thermal conductivity", "of": {"temperature_K": 600}, "method": {"name": "the phonons' Boltzmann equation with three-phonon, four-phonon and isotope scattering, and wave-like tunnelling between branches, on forces from r²SCAN", "program": "The DFT code, phono3py 4.13 and FourPhonon 1.3, with our own scripts for the force constants", "known_error": "In our test of r²SCAN near 300 K on 7 crystals with such strongly damped phonons, it was typically a factor of 1.4 from the measured value, and mostly too low."}, "notes": ["The conductivity is a mean over directions, for the perfect lattice as it is at 0 K, whether or not that survives to this temperature.", "The force constants were fitted to the forces in 118 randomly displaced supercells, with Born charges found by perturbation theory with r²SCAN.", "The strongest bonds set the cubic forces' share, which says little of a loosely held atom.", "The carriers' medians are weighted by the heat that each mode carries, and that of the free path needn't be the product of the other two. These medians follow whichever modes still carry the heat, so more scattering can raise them.", "Branches are counted from the lowest at each wavevector.", "The phonons' mesh has 810 wavevectors, and a listed mode's share of the heat is that of all its equivalent wavevectors together. The modes nearest Γ also stand for the longer waves that the mesh misses, so their shares, and those of the lowest frequencies, depend on the mesh.", "Tunnelling between branches is in the conductivity, and is left out of the shares of the heat and of the medians.", "An element's sites are numbered in the order in which the structure lists them.", "Wavevectors q are in the reciprocal axes of the conventional cell."], "caution": "Some of these results are doubtful; see the notes after them.", "values": {"conductivity_W_per_m_K": 0.83, "conductivity_by_axis_W_per_m_K": {"a": 0.79, "b": 0.79, "c": 0.9}, "isotopically_pure_conductivity_W_per_m_K": 0.83, "conductivity_in_100_nm_grains_W_per_m_K": 0.71, "conductivity_by_axis_within_one_100_nm_grain_W_per_m_K": {"a": 0.69, "b": 0.69, "c": 0.74}, "frequency_below_which_heat_is_carried_in_100_nm_grains_cm-1": {"50%": 40, "90%": 89}, "percent_of_heat_by_the_lowest_three_branches_in_100_nm_grains": 75, "lattice_thermal_diffusivity_mm2_per_s": 0.5, "isochoric_heat_capacity_MJ_per_m3_K": 1.66, "heat_carriers": {"median_free_path_nm": 12, "median_speed_km_per_s": 2.1, "median_lifetime_ps": 5.2, "percent_of_heat_capacity_that_carries_half_the_heat": 0.59}, "frequency_below_which_heat_is_carried_cm-1": {"50%": 35, "90%": 81}, "percent_of_heat_by_frequency_cm-1": {"0 to 20": 20, "20 to 40": 37, "40 to 60": 23, "60 to 80": 9, "80 to 100": 4, "100 to 120": 2, "over 120": 4}, "percent_of_heat_by_branch": {"1": 24, "2": 27, "3": 28, "4": 1, "5": 3, "6": 2, "7 to 36": 15}, "modes_that_carry_the_most_heat": [{"branch": 3, "at": "q = (1/9, 0, 1/5)", "equivalent_wavevectors": 8, "frequency_cm-1": 29, "speed_km_per_s": 3.8, "lifetime_ps": 9.3, "percent_of_heat": 4.8}, {"branch": 2, "at": "q = (1/9, 0, 0)", "equivalent_wavevectors": 4, "frequency_cm-1": 14, "speed_km_per_s": 2.4, "lifetime_ps": 29, "percent_of_heat": 3.7}, {"branch": 3, "at": "q = (1/9, 0, 0)", "equivalent_wavevectors": 4, "frequency_cm-1": 24, "speed_km_per_s": 3.9, "lifetime_ps": 11, "percent_of_heat": 3.7}, {"branch": 3, "at": "q = (0, 0, 1/5)", "equivalent_wavevectors": 2, "frequency_cm-1": 19, "speed_km_per_s": 4.2, "lifetime_ps": 25, "percent_of_heat": 3.3}, {"branch": 1, "at": "q = (1/9, 0, 1/5)", "equivalent_wavevectors": 8, "frequency_cm-1": 15, "speed_km_per_s": 2.1, "lifetime_ps": 20, "percent_of_heat": 2.9}, {"branch": 2, "at": "q = (1/9, 0, 1/5)", "equivalent_wavevectors": 8, "frequency_cm-1": 19, "speed_km_per_s": 2.4, "lifetime_ps": 14, "percent_of_heat": 2.8}, {"branch": 3, "at": "q = (1/9, 1/9, 1/5)", "equivalent_wavevectors": 8, "frequency_cm-1": 35, "speed_km_per_s": 3.6, "lifetime_ps": 7.1, "percent_of_heat": 2.8}, {"branch": 3, "at": "q = (1/9, 0, 2/5)", "equivalent_wavevectors": 8, "frequency_cm-1": 42, "speed_km_per_s": 3.6, "lifetime_ps": 6.5, "percent_of_heat": 2.3}], "heat_capacity_weighted_anharmonic_linewidth_percent_of_frequency": 4.9, "cubic_forces_at_classical_thermal_displacements_percent_of_harmonic": 29, "four_phonon_percent_of_heat_carrying_phonons_scattering": 14, "tunnelling_percent_of_conductivity": 23}, "structure": {"cell": {"a": 6.296, "c": 14.94}, "sites": [["Rb", "2a", 0, 0, 0], ["Rb", "4f", 0, 0.5, 0.1278], ["Ga", "2b", 0, 0, 0.5], ["Ga", "8i", 0.2071, 0, 0.2236], ["Ga", "8i", 0.3068, 0, 0.3911]], "relaxed_in": "r²SCAN", "starting_structure": "a calculated one from the Materials Project"}, "ground_state": {"method": "r²SCAN", "program": "dft", "energy_above_hull_meV_per_atom": 0, "magnetic_order": "none"}, "notes_on_the_results": {"notes": ["The conductivity would be 14% higher without four-phonon scattering, and unchanged in the relaxation-time approximation.", "Our own correction for the longest sound waves, which phono3py's mesh samples poorly, gives 10% of the conductivity.", "The grains' walls are taken to scatter every phonon. The conductivity in grains includes 0.19 W/(m K) of tunnelling, which was calculated again with the walls' scattering added to the modes' widths. The values by axis within one grain include tunnelling.", "Tunnelling isn't calculated again for the mean values without four-phonon scattering and with one isotope of each element, but is held at 0.19 W/(m K).", "By the fitted force constants, the lowest optical mode at Γ is 56 cm⁻¹, moving the atoms mostly perpendicular to c, with 83% of its kinetic energy on Rb (47% on Rb2 and 36% on Rb1) and 17% on Ga; and the lowest mode of the waves that double the cell, at the zone-boundary point q = (0, 0, 1), is 42 cm⁻¹, moving the atoms mostly perpendicular to c, with 75% of its kinetic energy on Ga (53% on Ga2 and 17% on Ga3) and 25% on Rb (22% on Rb2). A mode can be low because its atoms are heavy, so these shares needn't show which atom is held most loosely.", "At 600 K its phonons are strongly damped. Heat then also shifts their frequencies, which is left out, and can change the value by a third or more.", "A separate calculation of its harmonic spectrum, by frozen waves, found no imaginary mode at its own wavevectors.", "The remaining notes are on the crystal's structure and ground state.", "In r²SCAN, a gap as narrow as this crystal's is often half the real one, or less."]}, "run_times": {"this_property": ["Drawing of randomly displaced supercells: 2 s on 4 vCPUs (AMD EPYC).", "r²SCAN single point, 120 runs: from 10 s (48 atoms, 12 k-points) to 52 s (60 atoms, 18 k-points) on 16 vCPUs, summing to 48 min.", "r²SCAN single point, 2 runs (36 atoms, 2×2×2 k-mesh): 23 s each on 4 vCPUs (AMD EPYC).", "r²SCAN DFPT permittivity and Born charges with their ground state (12 atoms, 147 k-points, 10×10×10 k-mesh for the density and further k-points of its own for the field's response): 2.3 min on 16 vCPUs (AMD EPYC).", "phono3py and FourPhonon, phonon Boltzmann transport with three-phonon scattering and randomly sampled four-phonon processes, after a fit of force constants to given forces (12 atoms, 810 three-phonon q-points): 3.5 min on 16 vCPUs (AMD EPYC).", "Together these used 14 vCPU-hours."]}}